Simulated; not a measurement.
{"formula": "Y4Zr3O12", "space_group": "P-1", "property": "barrier to an ion's migration", "of": {"ion": "O", "charge": -2, "mechanism": "vacancy", "path": "the easiest"}, "method": {"name": "r²SCAN in a supercell, on paths from nudged elastic bands in the learned potential PET-MAD", "program": "The DFT code, with UPET 0.3.1 and ASE 3.30 for the paths", "known_error": "For doubly charged ions in crystals without moments we have compared only four barriers with measurements, which plain r²SCAN missed by 0.1 to 0.3 eV, three of them too low."}, "notes": ["The barrier is the least energy, above the lowest form of one isolated vacancy, at which the hops that were found join into an endless path. The energy to make the vacancy, its binding to other defects, and zero-point motion are left out.", "The supercell has 76 atoms and repeats every 9.1 Å, with the crystal's lattice held. The vacancy is made by removing O²⁻, against a uniform background charge, so no polaron goes with it.", "The potential's own figures come from structures that the learned potential PET-MAD relaxed and DFT didn't. The potential was trained on r²SCAN, and has no notion of charge.", "The limiting hop is that of DFT's path, and needn't be the one that sets the potential's own barrier.", "An element's sites are numbered in the order in which the structure lists them.", "The search follows a limited number of forms and hops, and can miss a lower path.", "Fixed settings of the search for hops, unless a run says otherwise: BFGS relaxes the defect's forms to 0.015 eV/Å or for 150 steps, whichever comes first. Each hop is first relaxed halfway along, in up to 5 of the roomiest ways past the atoms in between. Only hops that may bear on a barrier, and a few more, get a band, by one of those ways. Another way gets one only if its middle lies below that band's top, so a lower way can be missed. A band starts with 5 to 9 images between its ends, and has springs of 1 eV/Å² and the improved tangent. FIRE moves it to 0.3 eV/Å or for 25 steps, and then, with its top image climbing and looser limits for the others, to 0.04 eV/Å or for 80 steps. A band that passes a resting place is split there. A top image that hasn't settled is then moved on its own, by BFGS. A hop is given up if its ends relax to other places, if over 0.12 eV/Å is left on its top image, or if an atom jumps over 2.2 Å between images. In a larger cell BFGS relaxes each form and saddle to 0.01 eV/Å or for 110 steps, with a saddle kept from moving along its unstable mode, or along its band if none is found. It counts as lost there if its fastest atom's distance to one of its 4 nearest neighbours changes by over 0.3 Å. Any band still running 120 minutes into the search is stopped, and so is any relaxation at 180 minutes.", "Fixed settings of the denser bands in PET-MAD: up to 12 hops that still have no saddle, and may decide the easiest path or the barrier that was asked for, get such bands from two starts, and keep the lower. Those have 7 to 35 images between their ends, whatever number the run has set, and springs of 5 eV/Å². FIRE moves them whole for up to 250 steps, and only then do their top images climb, by BFGS. They are given up 220 minutes into the search, and in this potential the search's other two limits on time are 180 minutes longer than usual.", "Fixed settings of DFT's correction of a hop: it takes up to 10 quasi-Newton steps, which start from the potential's force constants and move no atom over 0.2 Å. They end once the next is predicted to change the energy by under 0.02 eV, or 0.06 after the last that is allowed, and that change is added. A saddle whose first forces reach 0.15 eV/Å (rms) is also tested by a step off it, if any step is left.", "The remaining notes are on the crystal's structure and ground state.", "The gap in r²SCAN is typically 20 to 30% too narrow, by our tests."], "caution": "Some of these results are doubtful; see the notes after them.", "structure": {"cell": {"a": 6.318, "b": 6.37, "c": 6.552, "alpha": 99.88, "beta": 98.48, "gamma": 99.61}, "sites": [["Y", "2i", 0.3027, 0.1345, 0.6097], ["Y", "2i", 0.3871, 0.6996, 0.8659], ["Zr", "1a", 0, 0, 0], ["Zr", "2i", 0.1518, 0.6025, 0.3301], ["O", "2i", 0.0224, 0.6788, 0.8823], ["O", "2i", 0.0787, 0.9126, 0.3046], ["O", "2i", 0.1716, 0.4303, 0.5746], ["O", "2i", 0.3138, 0.0662, 0.9406], ["O", "2i", 0.4114, 0.8115, 0.5657], ["O", "2i", 0.4137, 0.5837, 0.1795]], "relaxed_in": "r²SCAN", "starting_structure": "a calculated one from the Materials Project"}, "values": {"barrier_eV": 0.83, "path_crosses_the_crystal": "along b", "hops_calculated_in_DFT": [{"between": "O3 and O1", "length_Å": 2.98, "saddle_above_the_lowest_form_eV": 0.43}, {"between": "O1 and O1", "length_Å": 2.96, "saddle_above_the_lowest_form_eV": 0.48}, {"between": "O3 and O5", "length_Å": 2.65, "saddle_above_the_lowest_form_eV": 0.6}, {"between": "O1 and O2", "length_Å": 2.85, "saddle_above_the_lowest_form_eV": 0.65}, {"between": "O1 and O4", "length_Å": 3.12, "saddle_above_the_lowest_form_eV": 0.66}, {"between": "O1 and O4", "length_Å": 2.75, "saddle_above_the_lowest_form_eV": 0.83}, {"between": "O3 and O3", "length_Å": 2.6, "saddle_above_the_lowest_form_eV": 0.84}, {"between": "O3 and O2", "length_Å": 2.78, "saddle_above_the_lowest_form_eV": 0.94}, {"between": "O3 and O1", "length_Å": 2.72, "saddle_above_the_lowest_form_eV": 0.96}, {"between": "O1 and O2", "length_Å": 3.18, "saddle_above_the_lowest_form_eV": 1.03}, {"between": "O5 and O4", "length_Å": 3.33, "saddle_above_the_lowest_form_eV": 1.12}], "energy_above_the_lowest_form_eV": {"O3": 0.0, "O5": 0.06, "O1": 0.08, "O4": 0.34, "O2": 0.6}, "neighbours_of_the_moving_ion": {"at_the_limiting_saddle": "1 Zr at 1.96 Å and 1 Y at 2.14 Å", "nearest_other_atom_there": "O at 2.68 Å", "nearest_Zr_there_had_they_not_moved": "1.78 Å", "nearest_Zr_when_it_is_on_its_lattice_site": "1 at 2.06 Å"}, "by_the_learned_potential_alone": {"barrier_without_size_correction_eV": 0.87, "energies_along_the_limiting_hop_without_size_correction_eV": [0.16, 0.37, 0.66, 0.87, 0.99, 0.66, 0.38], "limiting_hop_bows_by_Å": 0.3}}, "ground_state": {"method": "r²SCAN", "program": "dft", "energy_above_hull_meV_per_atom": 0, "magnetic_order": "none"}, "notes_on_the_results": {"notes": ["As the potential relaxes it in this supercell, without DFT, the vacancy is lowest at O5. It is 0.02 eV higher at O3, 0.16 eV higher at O1, 0.38 eV higher at O4 and 0.59 eV higher at O6.", "The barrier isn't corrected for the strain between the defect and its periodic copies, which is often worth 0.1 eV. The potential's correction, from a cell of 304 atoms (16.0 Å), wasn't applied, since the potential misses r²SCAN's energy for a form or saddle here by over 0.2 eV. With the larger cell's energies, the potential's own barrier would go from 0.87 to 0.71 eV. No elastic band was run there, and its forms and saddles were only relaxed again, so one of them may have turned into another. By a sum over point charges, the charge's interaction with its copies makes the barrier too high by about 0.5 eV divided by the static permittivity, which wasn't calculated.", "On the potential's vacancy and saddle, r²SCAN found forces of 0.08 eV/Å (rms). Relaxing them in r²SCAN moved atoms by up to 0.14 Å. That took 1 step for the vacancy and 1 step for the saddle.", "Of 40 candidate hops, the potential has a finished band for 21. With no correction for the cell's size, it has the limiting hop's top at 0.99 eV. The lowest hops that this calculation left to the potential are one from O1 to O6, of 2.91 Å, with its top at 0.83 eV; one from O5 to O6, of 2.70 Å, at 1.02 eV; one from O5 to O2, of 2.74 Å, at 1.16 eV. Those with no finished band include one from O3 to O6, of 3.40 Å, whose roughly relaxed middle lies at 1.47 eV.", "By the potential alone, on structures that it relaxed and with its size corrections, joining hops into one network in the bc plane takes 0.23 eV more than its own easiest path.", "Joining hops into one network in all three directions takes 1.12 eV, by a calculation that rests partly on structures which only the potential relaxed.", "In the supercell the potential has 0.98 eV for the saddle that limits its own easiest path, and on the same structures, with no atom moved, a second potential, PET-OMat, has 1.00 eV."]}, "run_times": {"this_property": ["The learned potential PET-MAD, relaxations and nudged elastic bands for a vacancy's hops, then single points of the smaller cell in PET-OMat (75 atoms, at least 21 paths, minima and saddles relaxed again with 303 atoms): 40 min on 16 vCPUs (AMD EPYC).", "The learned potential PET-MAD, finite-difference Hessian to precondition DFT's steps, 16 runs (75 atoms): 68 s to 1.8 min each on 4 vCPUs (AMD EPYC), summing to 23 min.", "r²SCAN single point, 33 runs (75 atoms, 1 k-point, charged cell): 16 to 23 s each on 4 vCPUs (AMD EPYC), summing to 11 min.", "Together these used 13 vCPU-hours."]}}